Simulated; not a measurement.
{"formula": "LaMnFeGe2", "space_group": "I-4m2", "property": "relaxed structure and formation energy", "method": {"name": "r²SCAN", "program": "dft", "known_error": "On magnetic metals in our tests, it missed measured formation enthalpies by 0.08 eV per atom and volumes by 2% on average. Its competing phases and elements may have used any of our builds. Put on one zero, their energies agreed within 0.13 meV per atom in nine of ten, but about one magnetic run in fifty ended in another state."}, "notes": ["A learned potential took the relaxation's first steps, and DFT finished it. No distortion of lower symmetry was looked for, except any that an order of spins or orbitals brings, so the crystal may be unstable against one.", "The hull is built from a list of measured and predicted phases of these elements, in the same method. Most of those were relaxed by a learned potential and then loosely by DFT, which in a few left the potential's cell as it was.", "In our tests the cohesive energies of 22 transition metals missed by 0.4 eV per atom on average, and a compound carries its elements' errors in proportion.", "Our list of phases has no other structure of this formula, so none was compared.", "The relaxed crystal is itself among the listed phases, one from the Materials Project.", "r²SCAN puts the magnetic metals Cr, Fe and Co too low in energy beside many of their compounds, so one that has been made can seem unstable, most of all where that element is among its competing phases. In our tests, the formation energies of CoSb, Co₂P, Zr₂Co, HfCo₂, FeGe, FeSi and Cr₃Si lay about 0.1 to 0.2 eV per atom above measured ones, but those of Pt's alloys with Cr or Fe (CrPt₃, FePt, FePt₃ and Fe₃Pt) lay about as far below.", "r²SCAN can give a metal moments that are too large, or that the real one lacks, and can choose the wrong order."], "caution": "Some of these results are doubtful; see the notes after them.", "values": {"formation_energy_eV_per_atom": -0.53, "energy_above_hull_meV_per_atom": 37, "cohesive_energy_eV_per_atom": 4.45, "band_gap_eV": 0.0, "states_at_fermi_level_per_eV_per_atom": 0.2, "unenhanced_sommerfeld_coefficient_mJ_per_K2_per_mol_of_atoms": 0.48, "density_g_per_cm3": 6.93, "volume_Å3_per_atom": 18.92, "magnetic_order": "antiferromagnetic", "kind_of_order_is_decided_in_this_method": true, "net_moment_μB_per_formula_unit": 0.0, "dimensions_of_bonding": 3, "is_polar": false, "nearest_neighbours_Å": {"Fe–Ge": 2.51, "Mn–Ge": 2.51, "La–Ge": 3.23}, "neighbours": {"La": "8 Ge at 3.23 Å, 4 Mn at 3.43 Å and 4 Fe at 3.43 Å", "Mn": "4 Ge at 2.51 Å, 4 Fe at 2.95 Å and 4 La at 3.43 Å", "Fe": "4 Ge at 2.51 Å, 4 Mn at 2.95 Å and 4 La at 3.43 Å", "Ge": "2 Mn at 2.51 Å, 2 Fe at 2.51 Å, 1 Ge at 2.65 Å and 4 La at 3.23 Å"}, "lowest_mixture_of_other_formulas": [{"formula": "LaMn2Ge2", "space_group": "I4/mmm", "share_of_atoms": 0.5, "formation_energy_eV_per_atom": -0.653, "structure_is_from": "the Materials Project"}, {"formula": "La3Ge5", "space_group": "Fdd2", "share_of_atoms": 0.267, "formation_energy_eV_per_atom": -0.855, "structure_is_from": "the Materials Project"}, {"formula": "Fe9Ge", "space_group": "C2/m", "share_of_atoms": 0.167, "formation_energy_eV_per_atom": -0.05, "structure_is_by_analogy": true}, {"formula": "Fe3Ge", "space_group": "Pm-3m", "share_of_atoms": 0.067, "formation_energy_eV_per_atom": -0.075, "structure_is_from": "the Materials Project"}], "energy_above_that_mixture_meV_per_atom": 37}, "structure": {"cell": {"a": 4.169, "c": 10.887}, "sites": [["La", "2a", 0, 0, 0], ["Mn", "2c", 0, 0.5, 0.25], ["Fe", "2d", 0, 0.5, 0.75], ["Ge", "4e", 0, 0, 0.3784]], "relaxed_in": "r²SCAN", "before_relaxation": {"source": "a calculated one from the Materials Project", "space_group": "I-4m2", "cell": {"a": 4.111, "c": 10.702}, "sites": [["La", "2a", 0, 0, 0], ["Mn", "2c", 0, 0.5, 0.25], ["Fe", "2d", 0, 0.5, 0.75], ["Ge", "4e", 0, 0, 0.3699]]}}, "notes_on_the_results": {"notes": ["The states at the Fermi level are averaged over about 0.1 eV. Its bands overlap so little that this average may be what gives it most of them, so they and the Sommerfeld coefficient are only rough.", "The formation energy is relative to double hcp La, antiferromagnetic δ-Mn (lower in r²SCAN than its usual form), ferromagnetic bcc Fe and diamond Ge.", "In its magnetic order, a distortion strains the crystal by up to 1.2% and shifts atoms by up to 0.06 Å, which is averaged out in the structure that is given.", "It has no gap, as the valence and conduction bands overlap, by at least 0.19 eV."]}, "run_times": {"relaxation_and_ground_state": ["r²SCAN single point, 12 runs (spin-polarised): from 10 s (5 atoms, 512 k-points, light settings) to 2.5 min (10 atoms, 288 k-points, light settings) on 4 vCPUs, summing to 8.6 min.", "r²SCAN single point, 2 runs (spin-polarised, light settings): 9 s (10 atoms, 288 k-points) and 16 s (20 atoms, 128 k-points) on 16 vCPUs.", "r²SCAN relaxation (5 atoms, 512 k-points, spin-polarised, 8 steps): 30 s on 4 vCPUs (Intel Xeon 6975P-C).", "r²SCAN relaxation (10 atoms, 240 k-points, spin-polarised, 6 steps): 5 s on one H100 GPU.", "r²SCAN single point (5 atoms, 512 k-points, spin-polarised, light settings): 30 s on 4 vCPUs (Intel Xeon 6975P-C).", "r²SCAN relaxation (5 atoms, 400 k-points, spin-polarised, 6 steps): 2.4 min on 4 vCPUs (Intel Xeon Platinum 8488C).", "r²SCAN single point with band energies, 3 runs (10 atoms, 480 k-points, spin-polarised): from 63 s (bands at 49 k-points) to 2.4 min (bands at 314 k-points) on 4 vCPUs, summing to 4.7 min.", "Together these used 73 vCPU-minutes and 5 s of an H100."]}}